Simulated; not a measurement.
{"formula": "C14H17ClN2OS2", "space_group": "P-1", "property": "spin–orbit splittings at the band edges", "method": {"name": "r²SCAN with spin–orbit coupling", "program": "dft", "known_error": "In our tests on 11 semiconductors with no atom heavier than tellurium, r²SCAN's split-off energies were typically 5% under the measured ones (in Carrier and Wei, arXiv:cond-mat/0403409), while its gaps are usually too narrow, and its spin splittings have had only one test against measurement (Sakano et al., arXiv:1205.3005)."}, "notes": ["The bands, and so the gap, were made self-consistent with spin–orbit coupling, with no atom moved.", "The crystal has an inversion, which with time reversal keeps every level twofold, so no band's spins are split.", "Coordinates of k are in the reciprocal axes of the conventional cell.", "The remaining notes are on the crystal's structure and ground state.", "In a crystal of molecules, the gap in r²SCAN+rVV10 was typically 35 to 45% narrower than by G₀W₀ in our tests."], "values": {"r²SCAN_gap_without_the_coupling_eV": 3.27, "r²SCAN_gap_with_the_coupling_eV": 3.27, "valence_top_at": "near k = (0.5, 0.08, 0.5)", "conduction_bottom_at": "near k = (0.08, −0.17, 0.25)", "valence_spin_splitting_meV": 0, "valence_spin_splitting_coefficient_α_eV_Å": 0, "conduction_spin_splitting_meV": 0, "conduction_spin_splitting_coefficient_α_eV_Å": 0}, "structure": {"cell": {"a": 7.085, "b": 10.708, "c": 10.561, "alpha": 82.78, "beta": 71.8, "gamma": 71.61}, "sites": [["C", "2i", 0.0309, 0.1781, 0.4534], ["C", "2i", 0.0253, 0.6727, 0.5427], ["C", "2i", 0.1011, 0.6453, 0.0433], ["C", "2i", 0.0934, 0.5391, 0.1344], ["C", "2i", 0.125, 0.9136, 0.6769], ["C", "2i", 0.1545, 0.1731, 0.8118], ["C", "2i", 0.2415, 0.6239, 0.9157], ["C", "2i", 0.2271, 0.6199, 0.4332], ["C", "2i", 0.2227, 0.4137, 0.0968], ["C", "2i", 0.2809, 0.0301, 0.8285], ["C", "2i", 0.3343, 0.8144, 0.4583], ["C", "2i", 0.3709, 0.4993, 0.8785], ["C", "2i", 0.3594, 0.3945, 0.9694], ["C", "2i", 0.3995, 0.6649, 0.4532], ["H", "2i", -0.0142, 0.5553, 0.2333], ["H", "2i", 0.0251, 0.1639, 1.0117], ["H", "2i", 0.0425, 0.6292, 0.6396], ["H", "2i", 0.0528, 0.1354, 0.5491], ["H", "2i", 0.1028, 0.3517, 0.4749], ["H", "2i", 0.1711, 0.1369, 0.374], ["H", "2i", 0.2039, 0.9807, 0.9168], ["H", "2i", 0.2021, 0.6575, 0.3365], ["H", "2i", 0.2514, 0.7066, 0.8458], ["H", "2i", 0.2166, 0.3303, 0.1661], ["H", "2i", 0.2701, 0.5125, 0.4325], ["H", "2i", 0.3023, 0.8588, 0.365], ["H", "2i", 0.4296, 0.0306, 0.8396], ["H", "2i", 0.4312, 0.6229, 0.5472], ["H", "2i", 0.4557, 0.8492, 0.4711], ["H", "2i", 0.4823, 0.484, 0.7807], ["H", "2i", 0.455, 0.3661, 0.6266], ["O", "2i", 0.176, 0.2325, 0.7039], ["N", "2i", 0.0266, 0.2257, 0.9298], ["N", "2i", 0.1403, 0.8594, 0.5659], ["S", "2i", 0.0963, 0.0392, 0.1981], ["S", "2i", 0.3609, 0.934, 0.6838], ["Cl", "2i", 0.4759, 0.7621, 0.0772]], "relaxed_in": "r²SCAN+rVV10", "starting_structure": "a measured one from the Crystallography Open Database"}, "ground_state": {"method": "r²SCAN+rVV10", "program": "dft", "energy_above_hull_meV_per_atom": 186, "magnetic_order": "none"}, "notes_on_the_results": {"notes": ["Without the coupling, neither edge is a threefold level that lies clear of the other bands, so no split-off energy is given.", "The remaining notes are on the crystal's structure and ground state.", "Its volume ends 6% smaller than in the measured structure from which it began. The calculation leaves out thermal and zero-point expansion."]}, "run_times": {"this_property": ["r²SCAN single point, 2 runs (74 atoms): 19 s (18 k-points) and 45 s (72 k-points) on 16 vCPUs (Intel Xeon).", "r²SCAN single point with band energies, 2 runs (74 atoms, 18 k-points): 24 s (bands at 95 k-points) and 26 s (bands at 38 k-points) on 16 vCPUs.", "r²SCAN+SOC single point with band energies (74 atoms, 18 k-points, with a search for the band edges over many further k-points): 40 s on 16 vCPUs (Intel Xeon).", "Together these used 41 vCPU-minutes."]}}